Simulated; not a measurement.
{"formula": "Cs3InSe3", "space_group": "C2/m", "property": "Bader charges", "method": {"name": "r²SCAN+rVV10, with Bader's analysis of the density", "program": "our DFT code", "known_error": "In our tests on over 100 crystals, our DFT code's and VASP's mean charges of an element differed by 0.01 e in the median, and by about 0.3 e at most, in perchlorates, where our DFT code's match a calculation with all the electrons."}, "notes": ["Sites are numbered by element in the order of the structure's list, and are given only where an element's atoms differ by 0.05 e or more.", "A Bader charge is not an oxidation state: in a salt it's usually smaller, and in an alloy it also counts how the atoms share the space.", "Our own script averages the atoms' charges, and gives any maximum of the density on a bond between two like atoms of a non-metal or metalloid to those atoms.", "The remaining notes are on the crystal's structure and ground state.", "The gap in r²SCAN+rVV10 is typically 20 to 30% too narrow, by our tests."], "values": {"mean_charges_e": {"Cs": 0.78, "In": 1.07, "Se": -1.14}, "charges_of_unlike_sites_e": {"Se1": -1.08, "Se2": -1.17}, "mean_basin_volumes_Å3": {"Cs": 41.0, "In": 21.1, "Se": 44.9}}, "structure": {"cell": {"a": 9.621, "b": 14.091, "c": 8.624, "beta": 103.2}, "sites": [["Cs", "4g", 0, 0.1714, 0], ["Cs", "4h", 0, 0.2542, 0.5], ["Cs", "4i", 0.3883, 0, 0.1482], ["In", "4i", 0.1686, 0, 0.6541], ["Se", "4i", 0.107, 0, 0.338], ["Se", "8j", 0.2057, 0.3508, 0.2173]], "relaxed_in": "r²SCAN+rVV10", "starting_structure": "a calculated one, made by putting other elements into a structure from the Materials Project or the Crystallography Open Database and relaxing it with the learned potential PET-OMat"}, "ground_state": {"method": "r²SCAN+rVV10", "program": "our DFT code", "energy_above_hull_meV_per_atom": 0, "magnetic_order": "none"}, "run_times": {"this_property": ["Our DFT code, r²SCAN+rVV10 single point with Bader charges (14 atoms, 84 k-points): 26 s on 16 vCPUs (Intel Xeon)."]}}